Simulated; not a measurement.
{"formula": "K3ErSi3O8(OH)2", "space_group": "Pnma", "property": "band gap under pressure", "method": {"name": "r²SCAN, from cells of slightly less and more volume with the shape and atoms relaxed, at 0 K", "program": "our DFT code", "known_error": "In our tests of r²SCAN on nine mostly stiff crystals without moments, the gap's dE/d ln V was on average 1.0 eV from the measured one and its dE/dP 7 meV per GPa, though a soft crystal's error per GPa can be many times that; none of those tests used our PAW files with 4f in the core."}, "notes": ["With 4f held in the core, the band edges are those of the other electrons, and the real crystal may have a 4f level between them.", "The remaining notes are on the crystal's structure and ground state.", "Er is calculated as trivalent, with its 4f electrons held in the core, so their moment and levels are left out. Its PAW file is pslibrary's, regenerated with an added f projector that was set by agreement with VASP.", "The gap in r²SCAN is usually too narrow, but the 4f levels that are left out, above all Pr's and Tb's, can really lie inside a wide gap, and make the real one narrower still."], "values": {"gap_slope_with_pressure_meV_per_GPa": 118, "gap_slope_with_log_volume_eV": -6.2, "least_direct_gap_slope_with_log_volume_eV": -6.2, "hydrostatic_bulk_modulus_GPa": 52.7}, "structure": {"cell": {"a": 13.141, "b": 13.466, "c": 5.846}, "sites": [["K", "4c", 0.1273, 0.25, 0.0815], ["K", "8d", 0.1379, 0.0151, 0.4135], ["Er", "4c", 0.4596, 0.25, 0.9135], ["H", "8d", 0.0713, 0.0619, 0.8859], ["Si", "4c", 0.2474, 0.25, 0.5853], ["Si", "8d", 0.0986, 0.6035, 0.9126], ["O", "4c", 0.1261, 0.25, 0.5756], ["O", "4c", 0.2962, 0.25, 0.8351], ["O", "8d", 0.0313, 0.6307, 0.1354], ["O", "8d", 0.0429, 0.6305, 0.6765], ["O", "8d", 0.1305, 0.0166, 0.9133], ["O", "8d", 0.2128, 0.6532, 0.9336]], "relaxed_in": "r²SCAN", "starting_structure": "a calculated one from the Materials Project"}, "ground_state": {"method": "r²SCAN", "program": "our DFT code", "energy_above_hull_meV_per_atom": 0, "band_gap_eV": 5.49, "magnetic_order_without_4f_moments": "none"}, "notes_on_the_results": {"notes": ["With 2% less and more volume (steps of 0.02 in ln V), and the shape and atoms relaxed, the pressure changes by +1.10 and −1.00 GPa, which is a bulk modulus of 52.7 GPa. Each 1% of volume changes a by 0.16%, b by 0.59% and c by 0.25%.", "The r²SCAN gap changes by +124 meV when squeezed and by −123 meV when stretched, so dE/d ln V is −6.20 eV and dE/dP is 117.6 meV per GPa.", "The gap stays direct, so the least direct gap has nearly the same slope."]}, "run_times": {"this_property": ["Our DFT code, r²SCAN relaxation in a fixed cell, 6 runs (76 atoms, 40 k-points): from 61 s (2 steps) to 2.0 min (6 steps) on 16 vCPUs (Intel Xeon), summing to 10 min.", "Our DFT code, r²SCAN single point with band energies, 3 runs (76 atoms, 8 k-points, bands at 15 k-points): 25 to 38 s each on 16 vCPUs (Intel Xeon), summing to 95 s.", "Together these used 3.1 vCPU-hours."]}}